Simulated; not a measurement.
{"formula": "Ba2Pt6SbP", "space_group": "C2/m", "property": "relaxed structure and formation energy", "method": {"name": "r²SCAN", "program": "our DFT code", "known_error": "On compounds other than oxides and halides in our tests, it missed measured formation enthalpies by 0.06 eV per atom and volumes by 1.6% on average. Its competing phases and elements may have used any of our builds. Put on one zero, their energies agreed within 0.13 meV per atom in nine of ten, but about one magnetic run in fifty ended in another state."}, "notes": ["A learned potential took the relaxation's first steps, and DFT finished it. No distortion of lower symmetry was looked for, except any that an order of spins or orbitals brings, so the crystal may be unstable against one.", "The values with spin–orbit coupling rest on a further run, with no atom moved. All the others leave it out. In our tests on six compounds, our DFT code and VASP differed by 0.01 eV per atom on average in the coupling's effect on the formation energy.", "The hull is built from a list of measured and predicted phases of these elements, in the same method. Most of those were relaxed by a learned potential and then loosely by DFT, which in a few left the potential's cell as it was.", "In our tests the cohesive energies of 22 transition metals missed by 0.4 eV per atom on average, and a compound carries its elements' errors in proportion.", "The states at the Fermi level are averaged over about 0.1 eV.", "A label such as Pt1 counts that element's sites, in the structure's order.", "The formation energy is relative to bcc Ba, fcc Pt, rhombohedral Sb and black P (measured enthalpies usually start from red P or else from white P, which lies higher).", "Our list of phases has no other structure of this formula, so none was compared."], "values": {"formation_energy_eV_per_atom": -0.784, "energy_above_hull_meV_per_atom": 60, "cohesive_energy_eV_per_atom": 5.19, "band_gap_eV": 0.0, "states_at_fermi_level_per_eV_per_atom": 0.37, "unenhanced_sommerfeld_coefficient_mJ_per_K2_per_mol_of_atoms": 0.86, "density_g_per_cm3": 11.95, "volume_Å3_per_atom": 22.21, "magnetic_order": "none", "formation_energy_with_spin_orbit_eV_per_atom": -0.736, "band_gap_with_spin_orbit_eV": 0.0, "states_at_fermi_level_with_spin_orbit_per_eV_per_atom": 0.37, "dimensions_of_bonding": 3, "is_polar": false, "nearest_neighbours_Å": {"Pt–P": 2.35, "Pt–Sb": 2.65, "Ba–Pt": 3.18}, "neighbours": {"Ba": "11 Pt at 3.18 to 3.70 Å and 2 Sb at 3.74 Å [1 more Sb at 4.07 Å]", "Pt1": "1 P at 2.41 Å, 1 Sb at 2.68 Å, 4 Pt (2 at 2.71 and 2 at 2.76 Å) and 3 Ba (2 at 3.18 and 1 at 3.70 Å)", "Pt2": "1 P at 2.35 Å, 1 Sb at 2.65 Å, 4 Pt at 2.71 to 2.93 Å and 4 Ba at 3.39 to 3.64 Å", "Sb": "6 Pt (4 at 2.65 and 2 at 2.68 Å) and 4 Ba at 3.74 Å [2 more Ba at 4.07 Å]", "P": "6 Pt (4 at 2.35 and 2 at 2.41 Å)"}, "lowest_mixture_of_other_formulas": [{"formula": "Ba2Pt8P", "space_group": "Amm2", "share_of_atoms": 0.55, "formation_energy_eV_per_atom": -0.745, "structure_is_by_analogy": true}, {"formula": "BaPt2Sb2", "space_group": "C2/m", "share_of_atoms": 0.25, "formation_energy_eV_per_atom": -0.897, "structure_is_from": "our own calculations"}, {"formula": "BaPt2P", "space_group": "I4_1/amd", "share_of_atoms": 0.2, "formation_energy_eV_per_atom": -1.05, "structure_is_from": "Alexandria"}], "energy_above_that_mixture_meV_per_atom": 60}, "structure": {"cell": {"a": 11.903, "b": 5.786, "c": 7.992, "beta": 126.19}, "sites": [["Ba", "4i", 0.2555, 0, 0.819], ["Pt", "4i", 0.2563, 0, 0.357], ["Pt", "8j", 0.042, 0.2532, 0.3087], ["Sb", "2a", 0, 0, 0], ["P", "2d", 0, 0.5, 0.5]], "relaxed_in": "r²SCAN", "before_relaxation": {"source": "a calculated one from the Alexandria database", "space_group": "C2/m", "cell": {"a": 11.941, "b": 5.873, "c": 8.022, "beta": 125.93}, "sites": [["Ba", "4i", 0.2571, 0, 0.8197], ["Pt", "4i", 0.2563, 0, 0.3562], ["Pt", "8j", 0.0418, 0.2532, 0.3088], ["Sb", "2a", 0, 0, 0], ["P", "2d", 0, 0.5, 0.5]]}}, "notes_on_the_results": {"notes": ["No lower state came from starting with parallel spins."]}, "run_times": {"relaxation_and_ground_state": ["The learned potential PET-MAD, first guess at the structure, which DFT may not use (10 atoms): 13 s on 4 vCPUs (Intel Xeon).", "Our DFT code, r²SCAN single point, 2 runs (10 atoms): 14 s (144 k-points, light settings) and 15 s (45 k-points, spin-polarised) on 4 vCPUs (AMD EPYC).", "Our DFT code, r²SCAN single point, 3 runs (10 atoms): from 6 s (144 k-points, spin-polarised, light settings) to 13 s (400 k-points) on 16 vCPUs (AMD EPYC), summing to 26 s.", "Our DFT code, r²SCAN relaxation (10 atoms, 180 k-points, 6 steps): 17 s on 16 vCPUs (AMD EPYC).", "Our DFT code, r²SCAN single point with band energies (10 atoms, 200 k-points, bands at 300 k-points): 26 s on 16 vCPUs (AMD EPYC).", "Our DFT code, r²SCAN single point with density of states (10 atoms, 100 k-points, 800-point k-mesh for the density of states): 10 s on 16 vCPUs (AMD EPYC).", "Our DFT code, r²SCAN+SOC single point with density of states (10 atoms, 100 k-points, 800-point k-mesh for the density of states): 47 s on 16 vCPUs (AMD EPYC).", "Together these used 36 vCPU-minutes."]}}